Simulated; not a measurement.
{"formula": "Gd3ReO7", "space_group": "Cmcm", "property": "relaxed structure and formation energy", "method": {"name": "r²SCAN", "program": "dft", "known_error": "On oxides and halides in our tests, it missed measured formation enthalpies by 0.07 eV per atom and volumes by 1% on average. Its competing phases and elements may have used one too. Put on one zero, their energies agreed within 0.13 meV per atom in nine of ten, but about one magnetic run in fifty ended in another state."}, "notes": ["The values with spin–orbit coupling rest on a further run, with no atom moved and the spins started along c. All the others leave it out.", "The hull is built from a list of measured and predicted phases of these elements, in the same method. Most of those were relaxed by a learned potential and then loosely by DFT, which in a few left the potential's cell as it was.", "In our tests the cohesive energies of 22 transition metals missed by 0.4 eV per atom on average, and a compound carries its elements' errors in proportion.", "A label such as Gd1 counts that element's sites, in the structure's order.", "The formation energy is relative to ferromagnetic hcp Gd, hcp Re and O₂ molecules.", "Our list of phases has no other structure of this formula, so none was compared.", "The magnetic orders were compared without spin–orbit coupling, which is strong on Re, and can change which is lowest.", "r²SCAN can choose the wrong magnetic order, or give one to a crystal that really has none."], "caution": "Some of these results are doubtful; see the notes after them.", "values": {"formation_energy_eV_per_atom": -3.118, "energy_above_hull_meV_per_atom": 30, "cohesive_energy_eV_per_atom": 6.71, "band_gap_eV": 0.42, "gap_is_direct": false, "least_direct_gap_eV": 0.44, "density_g_per_cm3": 8.79, "volume_Å3_per_atom": 13.22, "magnetic_order": "antiferromagnetic", "kind_of_order_is_decided_in_this_method": false, "net_moment_μB_per_formula_unit": 0.0, "formation_energy_with_spin_orbit_eV_per_atom": -3.113, "band_gap_with_spin_orbit_eV": 0.33, "dimensions_of_bonding": 3, "is_polar": false, "nearest_neighbours_Å": {"Re–O": 1.95, "Gd–O": 2.24}, "neighbours": {"Gd1": "8 O (4 at 2.35 and 4 at 2.66 Å) [GdO₈ cube]", "Gd2": "7 O at 2.24 to 2.52 Å [distorted GdO₇ pentagonal bipyramid]", "Re": "6 O (4 at 1.95 and 2 at 1.97 Å) [ReO₆ octahedron, angles 85 to 95°]", "O1": "2 Re at 1.97 Å (144° apart) and 2 Gd at 2.52 Å", "O2": "4 Gd (1 at 2.24, 1 at 2.25 and 2 at 2.35 Å)", "O3": "1 Re at 1.95 Å and 3 Gd (1 at 2.38, 1 at 2.39 and 1 at 2.66 Å)"}, "shortest_distances_of_other_pairs_Å": {"Gd–Re": 3.37, "Gd–Gd": 3.7, "Re–Re": 3.75}, "lowest_mixture_of_other_formulas": [{"formula": "Gd5Re2O12", "space_group": "C2/m", "share_of_atoms": 0.648, "formation_energy_eV_per_atom": -3.096, "structure_is_by_analogy": true}, {"formula": "Gd6ReO12", "space_group": "R-3", "share_of_atoms": 0.216, "formation_energy_eV_per_atom": -3.355, "structure_is_by_analogy": true}, {"formula": "Gd3ReO8", "space_group": "P2_1/c", "share_of_atoms": 0.136, "formation_energy_eV_per_atom": -3.067, "structure_is_from": "the Materials Project"}], "energy_above_that_mixture_meV_per_atom": 30}, "measured": ["Measured at an unlisted temperature: a = 10.593 Å, b = 7.395 Å and c = 7.453 Å (Hinatsu et al., Journal of Alloys and Compounds 374, 79, 2004; COD 1533771). The relaxed volume is 0.3% smaller. In the measured cell, the relaxed fractional coordinates put every atom within 0.07 Å of its measured place.", "Measured: volume 13.27 Å³/atom (diffraction)."], "structure": {"cell": {"a": 10.603, "b": 7.307, "c": 7.51}, "sites": [["Gd", "4a", 0, 0, 0], ["Gd", "8g", 0.2237, 0.2976, 0.25], ["Re", "4b", 0, 0.5, 0], ["O", "4c", 0, 0.4163, 0.25], ["O", "8g", 0.1318, 0.0223, 0.25], ["O", "16h", 0.1276, 0.3118, 0.5376]], "relaxed_in": "r²SCAN", "before_relaxation": {"source": "a measured one from the Crystallography Open Database", "space_group": "Cmcm", "cell": {"a": 10.593, "b": 7.395, "c": 7.453}, "sites": [["Gd", "4a", 0, 0, 0], ["Gd", "8g", 0.226, 0.2959, 0.25], ["Re", "4b", 0, 0.5, 0], ["O", "4c", 0, 0.424, 0.25], ["O", "8g", 0.13, 0.03, 0.25], ["O", "16h", 0.1324, 0.307, 0.539]]}}, "notes_on_the_results": {"notes": ["DFT reaches this structure both by itself and after a learned potential has taken the relaxation's first steps. No distortion of lower symmetry was looked for, except any that an order of spins or orbitals brings, so the crystal may be unstable against one.", "Through its 8 O, Gd1 shares edges with 10 Gd and 2 Re. Through its 7 O, Gd2 shares edges with 6 Gd and 2 Re, and corners with 3 Gd and 2 Re. Through its 6 O, Re shares edges with 6 Gd, and corners with 4 Gd and 2 Re (Re–O–Re 144°).", "The magnetic order is undecided, since the lowest states are too close to rank with confidence.", "The gap depends on the order: in r²SCAN and on the same k-points, another state, with a net moment of 7.0 μB per formula unit, has a gap that is 0.06 eV narrower.", "The band gap is indirect, from the zone-boundary point k = (0, 0, 0.5) to Γ. The least direct gap lies at the zone-boundary point k = (0, 0, 0.5). Here k is in the reciprocal axes of the conventional cell.", "Without a U, the gap in r²SCAN of a compound with moments on an open d shell can be several times too narrow."]}, "run_times": {"relaxation_and_ground_state": ["r²SCAN single point, 2 runs (22 atoms, 36 k-points, spin-polarised): 30 s each on 4 vCPUs (AMD EPYC).", "r²SCAN single point, 66 runs (spin-polarised): from 11 s (22 atoms, 90 k-points, light settings) to 90 s (22 atoms, 300 k-points) on 16 vCPUs (AMD EPYC), summing to 29 min.", "r²SCAN relaxation, 6 runs (spin-polarised): from 24 s (22 atoms, 60 k-points, 5 steps) to 1.9 min (22 atoms, 128 k-points, 14 steps) on 16 vCPUs (AMD EPYC), summing to 7.2 min.", "r²SCAN single point with band energies, 3 runs (22 atoms, spin-polarised): from 23 s (48 k-points, bands at 9 k-points) to 2.5 min (300 k-points, bands at 132 k-points) on 16 vCPUs (AMD EPYC), summing to 4.2 min.", "r²SCAN+SOC single point with band energies (22 atoms, 48 k-points, bands at 9 k-points): 4.6 min on 16 vCPUs (AMD EPYC).", "Together these used 12 vCPU-hours."]}}